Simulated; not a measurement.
{"title": "Electromigration: the electrons' wind on dissolved Sb as it jumps into a vacancy of Nb", "method": "Plane-wave PAW DFT, at 570 eV with a Fermi–Dirac smearing of 0.1 eV and no spin–orbit coupling, in a cell of 64 sites at the cold lattice. r²SCAN relaxed this named jump's ends, from shaken starts, and its path, by a nudged elastic band of five images, and searched its start and top for lower electronic states. Other routes through the crystal weren't searched here. On a spline through that band, and with no further relaxation, 9 images (half of them by symmetry) gave self-consistent Hamiltonians on 5×5×5 k-points, which the program projected on s, p and d orbitals on 2×2×2. The highest energy is that of a parabola through the top three. The wind is from our own script, and not from that program. It sets each Hamiltonian into the infinite crystal, solves for the scattered waves at the Fermi level (broadened by 0.06 eV) to all orders, fills them as a current would with one relaxation time for all, and sums their work on the atom and its yielding neighbours. Between images it interpolates the Hamiltonians by a cubic, and takes more points of that wherever the force peaks. PBEsol, RPBE and LAK take the same path, scaled to each one's own volume of the crystal, and start from the same spin state. This is a jump in the bulk, whereas atoms in a thin line mostly move along its boundaries and faces. LAK's energies aren't given.", "our tests": "From cells of 64 sites to ones of 108 or 125, r²SCAN's K changed by 1 to 11% for the own atoms of Al, Cu and Mo, by 9 µΩ·cm (over half of a value near zero) for Rh's, and by 40% for Ni in NiAl. From about 100 sites to twice as many, it changed by 7% for that jump and by 4% for one of Al in CuAl2. Twice as many images changed it by 2% or less for Mn in Cu and Nb in Al3Nb, by 3 and 12 µΩ·cm (17% and nearly all, of values near zero) for Ir in IrAl and Rh in RhSi, and by 6 to 48% for Co in Cu, Rh, Ir, W and Co2Si, whose electronic state seems to switch on the way. A band of 11 images changed it by at most 5% in five crooked jumps, and twice the broadening raised Mo's by 11%. On unrelaxed jumps in PBEsol, a rough second route through the program's own linear response gave the force at the top within about 15% in Cu and Al and 35% in Mo. The single relaxation time is untested, and matters most where electrons and holes nearly cancel.", "lab check": "This method missed its lab check. Against 14 firmly measured effective charges times resistivities, nearly all in noble or simple metals, the main method had the wrong sign in 1 (sodium, whose cold cell distorted), and erred by a factor of 1.7 on average, with a wrong sign counted as tenfold. Against 14 less certain ones it had the wrong sign in 4, and the factor was 3.3. In transition metals its sign was wrong in 3 of 4. Most measurements include the direct force, and laboratories differ severalfold. We found none for Ru, Mo, Rh, Ir, W or a compound.", "host": {"formula": "Nb", "structure": "bcc", "space group": "Im-3m (229)", "a, b and c in r²SCAN, Å": [3.304, 3.304, 3.304]}, "jump": {"sites": "from the Nb site to another", "length, Å": 2.86, "in units of a, b and c": [0.5, 0.5, 0.5]}, "result": {"about": "K is the current's work over the whole jump, divided by the jump's length, the charge e and the current density. It's negative where the atom is pushed along the electrons' flow, towards the anode, and K over the metal's resistivity is the wind's part of this jump's effective charge Z*. The field's direct force isn't in it. An element's measured Z* combines all the jumps that carry it through the crystal, and a solute's also has the flow of vacancies around it.", "the wind's coefficient K, in µΩ·cm, for a current along the jump": {"r²SCAN": 91, "PBEsol": 94, "RPBE": 96, "LAK": 95}, "K with the Fermi level 0.05 eV lower and higher, in r²SCAN": [84, 99], "direction": "As calculated, with the current along the jump, the wind pushes it against the electrons' flow in each method, and their range is 5% of their mean. K's real sign may be the opposite, since this method often had the wrong sign against the few, uncertain measurements in transition metals.", "the size of its mean force at 10 MA/cm², in r²SCAN, eV/µm": 0.091, "the highest energy over the start, with no current, eV": {"r²SCAN": 0.88, "PBEsol": 0.76, "RPBE": 0.68}, "rates": {"about": "The common logarithm of (kT/h) exp(−E/kT), per second, for this jump once the vacancy is there, with the highest energy as E. The prefactor is assumed, so it may be a power of ten or two off. In our tests, larger cells changed such barriers by up to 7%, or by up to about 2.5 powers of ten at 105 °C.", "105 °C": {"r²SCAN": 1.2, "PBEsol": 2.8, "RPBE": 3.8}, "400 °C": {"r²SCAN": 6.6, "PBEsol": 7.5, "RPBE": 8.1}}}, "along the path, in r²SCAN": {"the atom's progress along the jump at each image, Å": [0.09, 0.38, 0.71, 1.07, 1.43, 1.79, 2.15, 2.48, 2.77], "energy at each image, eV": [0.0, 0.14, 0.45, 0.76, 0.88, 0.76, 0.45, 0.14, 0.0], "K in each stretch between images, µΩ·cm": [171, 139, 72, 25, 25, 73, 138, 171], "its nearest atoms in r²SCAN, Å": {"at the start": ["1 Nb at 2.92", "3 Nb at 2.93", "2 Nb at 2.94", "1 Nb at 3.01", "3 Nb at 3.17", "2 Nb at 3.34", "1 Nb at 3.35"], "at the top": ["4 Nb at 2.83", "2 Nb at 2.84"]}, "the whole defect's resistivity, µΩ·cm per at.%": {"by our script, with Ziman's formula, along the jump": {"at the start": 8.87, "at the middle image": 8.2}, "at the start, as a mean over directions": {"by that formula": 9.3, "by the program's own solver, in r²SCAN": 9.23}}}, "series": ["The electrons' wind on dissolved Sb in conductors for wiring", "The electrons' wind on atoms that jump 2.86 Å into a vacancy of Nb"], "structures, in r²SCAN": {"crystal": {"primitive vectors, Å": [[-1.6522, 1.6522, 1.6522], [1.6522, -1.6522, 1.6522], [1.6522, 1.6522, -1.6522]], "atoms, Å": ["Nb 0 0 0"], "supercell, in primitive vectors": [[4, 0, 0], [0, 4, 0], [0, 0, 4]]}, "the jump's two sites, Å": [[0.0, 0.0, 0.0], [1.6522, 1.6522, 1.6522]], "the atom and its nearest at the start, from its first site": ["Sb 0.053 0.055 0.054", "Nb 1.683 1.683 -1.746", "Nb 1.687 -1.74 1.691", "Nb -1.746 1.685 1.688", "Nb -1.672 -1.669 1.683", "Nb -1.675 1.68 -1.677", "Nb 1.682 -1.671 -1.675", "Nb -1.683 -1.682 -1.682", "Nb 0.073 3.22 0.075", "Nb 3.22 0.076 0.079", "Nb 0.071 0.072 3.227", "Nb -3.29 -0.007 -0.009", "Nb -0.005 -3.289 -0.006", "Nb -0.008 -0.009 -3.293", "Nb 0.026 3.271 3.27", "Nb 3.27 3.27 0.024", "Nb 3.274 0.023 3.272"], "the atom and its nearest at the top, from its first site": ["Sb 0.826 0.826 0.826", "Nb 1.671 -1.744 1.669", "Nb -0.019 3.397 -0.017", "Nb 3.4 -0.016 -0.013", "Nb -1.748 1.668 1.665", "Nb 1.666 1.664 -1.75", "Nb -0.013 -0.011 3.402", "Nb -1.594 -1.594 1.604", "Nb 3.246 3.246 0.048", "Nb 0.045 3.249 3.249", "Nb 1.607 -1.597 -1.597", "Nb -1.599 1.606 -1.599", "Nb 3.251 0.046 3.251", "Nb 3.245 3.243 3.238", "Nb -1.592 -1.591 -1.585", "Nb 1.63 4.991 1.632", "Nb -3.339 0.021 0.019", "Nb 4.991 1.631 1.633", "Nb 0.022 -3.339 0.02", "Nb 1.636 1.634 4.992", "Nb 0.016 0.018 -3.339"]}, "run_times": ["r²SCAN relaxation of the perfect crystal (1 atoms): 4 s on 8 vCPUs (AMD EPYC).", "r²SCAN relaxations and nudged elastic band in the DFT code (63 atoms): 5,041 s on 16 vCPUs (Intel Xeon 6975P-C).", "r²SCAN single points along a jump, with their models in local orbitals, in the DFT code (63 atoms): 631 s on 16 vCPUs (AMD EPYC).", "PBEsol stresses of the perfect crystal, for its volume, in the DFT code (1 atoms): 7 s on 8 vCPUs (AMD EPYC).", "PBEsol single points along a jump, with their models in local orbitals, in the DFT code (63 atoms): 1,796 s on 16 vCPUs (Intel Xeon).", "RPBE stresses of the perfect crystal, for its volume, in the DFT code (1 atoms): 7 s on 8 vCPUs (AMD EPYC).", "RPBE single points along a jump, with their models in local orbitals, in the DFT code (63 atoms): 918 s on 16 vCPUs (Intel Xeon 6975P-C).", "LAK stresses of the perfect crystal, for its volume, in the DFT code (1 atoms): 10 s on 8 vCPUs (AMD EPYC).", "LAK single points along a jump, with their models in local orbitals, in the DFT code (63 atoms): 996 s on 16 vCPUs (Intel Xeon 6975P-C).", "r²SCAN residual resistivity in the DFT code (63 atoms): 320 s on 16 vCPUs (Intel Xeon)."]}